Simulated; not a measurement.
{"formula": "BaC2O2N2", "space_group": "R-3c", "property": "dielectric response", "method": {"name": "r²SCAN perturbation theory, at 0 K", "program": "dft", "known_error": "In our tests against measurements, in r²SCAN, electronic permittivities of main-group and closed-shell compounds were typically 4% too high (65 crystals), and static ones under 20 were 4% off (85, mostly measured at room temperature)."}, "notes": ["The indices and the reflectance, at normal incidence, hold well below the gap and above the vibrations, and the polarisability is by Clausius and Mossotti's relation. A single permittivity is a mean over directions, and the single index and the reflectance follow from the mean electronic permittivity. The principal indices are listed lowest first, and the birefringence is their spread.", "Tensors have x along a and y in the plane of a and b, and a Born tensor is that of the atom at its site's listed position, with a row for each direction of the field. An element's sites are numbered in the structure's order.", "The listed frequencies are harmonic, at Γ and transverse, with each degenerate set given once. Stability away from Γ wasn't calculated.", "The remaining notes are on the crystal's structure and ground state.", "The gap in r²SCAN is typically 20 to 30% too narrow, by our tests."], "values": {"static_permittivity": 7.96, "electronic_permittivity": 3.04, "ionic_permittivity": 4.93, "refractive_index": 1.74, "principal_refractive_indices": [1.539, 1.836, 1.836], "birefringence": 0.297, "reflectance_below_the_gap": 0.073, "electronic_polarisability_Å3_per_formula_unit": 9.53, "static_permittivity_tensor": [[9.05, 0, 0], [0, 9.05, 0], [0, 0, 5.79]], "electronic_permittivity_tensor": [[3.37, 0, 0], [0, 3.37, 0], [0, 0, 2.37]], "born_charges_e": [{"site": "Ba1", "mean": 2.91, "tensor": [[2.7, 0, 0], [0, 2.7, 0], [0, 0, 3.35]]}, {"site": "Ba2", "mean": 2.76, "tensor": [[3.07, 0.05, 0], [-0.05, 3.07, 0], [0, 0, 2.14]]}, {"site": "C", "mean": 1.93, "tensor": [[2.24, -0.46, -0.04], [-0.5, 3.2, 0.07], [0.01, 0, 0.33]]}, {"site": "O", "mean": -1.81, "tensor": [[-1.43, -0.53, -0.13], [-0.49, -2.93, 0.07], [-0.14, 0.15, -1.08]]}, {"site": "N", "mean": -1.52, "tensor": [[-2.43, -0.49, 0.05], [-0.45, -1.6, 0.01], [0.05, 0.01, -0.52]]}], "infrared_active_frequencies_cm-1": [30, 71, 116, 128, 130, 130, 179, 189, 191, 225, 234, 280, 472, 474, 603, 604, 715, 749, 807, 809, 833, 975, 1134, 1135, 1244, 1411, 1416, 1475, 1483, 1541], "permittivity_that_each_adds": [0.0, 0.3, 0.89, 0.68, 1.92, 0.0, 0.02, 0.03, 0.31, 0.05, 0.04, 0.2, 0.01, 0.02, 0.0, 0.01, 0.0, 0.0, 0.0, 0.0, 0.02, 0.0, 0.03, 0.0, 0.0, 0.16, 0.05, 0.16, 0.0, 0.0], "other_optical_frequencies_cm-1": [33, 67, 77, 80, 82, 87, 111, 115, 120, 140, 143, 149, 155, 163, 189, 193, 199, 250, 257, 309, 313, 323, 473, 475, 603, 604, 716, 718, 718, 745, 747, 752, 800, 801, 843, 849, 849, 975, 976, 977, 1134, 1134, 1244, 1244, 1244, 1420, 1425, 1462, 1470, 1546, 1553, 1556], "highest_polar_longitudinal_frequency_cm-1": 1568}, "structure": {"cell": {"a": 7.101, "c": 40.674}, "sites": [["Ba", "6a", 0, 0, 0.25], ["Ba", "12c", 0, 0, 0.1498], ["C", "36f", 0.038, 0.2023, 0.4621], ["O", "36f", 0.0068, 0.2685, 0.703], ["N", "36f", 0.0391, 0.2107, 0.5385]], "relaxed_in": "r²SCAN", "starting_structure": "a calculated one from the Materials Project"}, "ground_state": {"method": "r²SCAN", "program": "dft", "energy_above_hull_meV_per_atom": 0, "magnetic_order": "none"}, "notes_on_the_results": {"notes": ["Of the 4.93 that the ions add to the mean permittivity, 1.92 comes from the vibration at 130 cm⁻¹ (kinetic energy 39% Ba, 30% O, 17% N and 14% C), 0.89 from that at 116 cm⁻¹ (35% Ba, 32% N, 21% C and 12% O) and 0.68 from that at 128 cm⁻¹ (43% Ba, 27% O, 16% N and 14% C). The lowest vibration that adds 0.1 or more is at 71 cm⁻¹ (84% Ba and 10% O), and adds 0.30. The polar vibrations' mean frequency, weighted by what each adds and taken over inverse squares, is 129 cm⁻¹.", "The lowest optical vibration's kinetic energy is 56% Ba, 18% O, 15% N and 12% C, and the highest one's 78% C and 21% O.", "The structure's symmetry forbids piezoelectricity.", "The remaining notes are on the crystal's structure and ground state.", "An estimate puts this formula's other structure higher. It rests on a stored DFT result in the DFT code's r²SCAN+rVV10, shifted by a fit to the scale of the DFT code's r²SCAN. Only the shift depends on a structure that a learned potential relaxed."]}, "run_times": {"this_property": ["r²SCAN DFPT Γ-point phonons, permittivity and Born charges with their ground state (42 atoms, 25 k-points, further k-points of its own for the field's response): 99 s on 16 vCPUs (AMD EPYC)."]}}